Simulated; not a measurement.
{"formula": "Sr12As5N2", "space_group": "C2/m", "property": "electric field gradients and quadrupole couplings", "method": {"name": "r²SCAN+rVV10", "program": "dft", "known_error": "In our tests on 74 crystals, none a known magnet or with a U, 83 quadrupole couplings lay typically 10% from the measured ones, but small ones can be far off, and in four salts with nearly degenerate d orbitals Fe's Mössbauer splittings were mostly 1.6 to 3 times too large."}, "notes": ["The gradients are for atoms at rest. Vzz is the tensor's principal value of largest size. A coupling is the size of eQVzz/h, for the isotope's tabulated quadrupole moment Q (Stone, IAEA, INDC(NDS)-0833, 2021). A site's number counts its element's sites in the structure's order.", "The gradients are those of the magnetic state, whose order, uneven filling of the orbitals or slight distortion can give a site a gradient or an asymmetry that the structure's symmetry forbids. Where it makes a site's atoms differ, the largest is given. An NQR line leaves out the hyperfine field of that order, which would split it."], "caution": "Some of these results are doubtful; see the notes after them.", "structure": {"cell": {"a": 17.02, "b": 7.844, "c": 9.711, "beta": 106.56}, "sites": [["Sr", "4i", 0.0036, 0, 0.3234], ["Sr", "4i", 0.4988, 0, 0.3148], ["Sr", "8j", 0.1498, 0.251, 0.0721], ["Sr", "8j", 0.1618, 0.2568, 0.5832], ["As", "2a", 0, 0, 0], ["As", "4i", 0.3068, 0, 0.1511], ["As", "4i", 0.314, 0, 0.6603], ["N", "4h", 0, 0.2471, 0.5]], "relaxed_in": "r²SCAN+rVV10", "starting_structure": "a calculated one from the Alexandria database"}, "values": {"sites": {"Sr1": {"Vzz_1e21_V_per_m2": 15.0, "asymmetry": 0.58, "isotope": "87Sr", "quadrupole_coupling_size_MHz": 111, "highest_NQR_line_MHz": 17.9}, "Sr2": {"Vzz_1e21_V_per_m2": -2.82, "asymmetry": 0.14, "isotope": "87Sr", "quadrupole_coupling_size_MHz": 20.8, "highest_NQR_line_MHz": 3.46}, "Sr3": {"Vzz_1e21_V_per_m2": -3.33, "asymmetry": 0.2, "isotope": "87Sr", "quadrupole_coupling_size_MHz": 24.5, "highest_NQR_line_MHz": 4.07}, "Sr4": {"Vzz_1e21_V_per_m2": -6.39, "asymmetry": 0.37, "isotope": "87Sr", "quadrupole_coupling_size_MHz": 47.1, "highest_NQR_line_MHz": 7.76}, "As1": {"Vzz_1e21_V_per_m2": 3.9, "asymmetry": 0.65, "Vzz_axis": "along b", "isotope": "75As", "quadrupole_coupling_size_MHz": 29.3, "highest_NQR_line_MHz": 15.7}, "As2": {"Vzz_1e21_V_per_m2": -2.34, "asymmetry": 0.25, "Vzz_axis": "at 38° to its shortest bond (to Sr)", "isotope": "75As", "quadrupole_coupling_size_MHz": 17.6, "highest_NQR_line_MHz": 8.89}, "As3": {"Vzz_1e21_V_per_m2": -2.13, "asymmetry": 0.4, "Vzz_axis": "at 45° to its shortest bond (to Sr)", "isotope": "75As", "quadrupole_coupling_size_MHz": 16.0, "highest_NQR_line_MHz": 8.23}, "N": {"Vzz_1e21_V_per_m2": -0.7, "asymmetry": 0.63, "isotope": "14N", "quadrupole_coupling_size_MHz": 0.347, "highest_NQR_line_MHz": 0.315}}}, "ground_state": {"method": "r²SCAN+rVV10", "program": "dft", "energy_above_hull_meV_per_atom": 74, "magnetic_order": "ferromagnetic", "kind_of_order_is_decided_in_this_method": false}, "notes_on_the_results": {"notes": ["By Löwdin's projections, As1's p orbital along the axis of Vzz holds 1.36 electrons, and the two across it 1.38 each on average; As2's p orbital along the axis of Vzz holds 1.37 electrons, and the two across it 1.37 each on average; As3's p orbital along the axis of Vzz holds 1.37 electrons, and the two across it 1.36 each on average. These counts move charge from anions to cations, so they compare only between sites with like neighbours, and to about 0.03 electron. In our tests an imbalance of under 0.2 electron followed the gradient poorly.", "At Sr1, Sr2, Sr3, Sr4 and N, a coarser mesh of k-points may change the gradient by up to a quarter, or by 0.04 × 10²¹ V/m² where it is small.", "The remaining notes are on the crystal's structure and ground state.", "The magnetic order is undecided, since a rougher run with opposed spins, which are slight within the atomic spheres, ended near or below parallel spins and wasn't followed up. DFT often gives a metal weak moments that the real one lacks, so this one's may not be real."]}, "run_times": {"this_property": ["r²SCAN+rVV10 single point with electric field gradients, 2 runs (19 atoms, spin-polarised): 87 s (162 k-points) and 1.9 min (300 k-points) on 16 vCPUs (AMD EPYC).", "r²SCAN+rVV10 single point (19 atoms, 162 k-points, spin-polarised): 82 s on 16 vCPUs (AMD EPYC).", "Together these used 75 vCPU-minutes."]}}